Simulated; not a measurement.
{"formula": "V2Ni9Ga", "space_group": "P4/mmm", "property": "Bader charges", "method": {"name": "r²SCAN, with Bader's analysis of the density", "program": "our DFT code", "known_error": "In our tests on over 100 crystals, our DFT code's and VASP's mean charges of an element differed by 0.01 e in the median, and by about 0.3 e at most, in perchlorates, where our DFT code's match a calculation with all the electrons."}, "notes": ["Sites are numbered by element in the order of the structure's list, and are given only where an element's atoms differ by 0.05 e or more.", "A Bader charge is not an oxidation state: in a salt it's usually smaller, and in an alloy it also counts how the atoms share the space.", "Our own script averages the atoms' charges, and gives any maximum of the density on a bond between two like atoms of a non-metal or metalloid to those atoms.", "Electrons between the atoms, as in an electride, count as an atom's unless the density has a maximum there."], "caution": "The crystal's structure or ground state is in some doubt; see the notes after the results.", "structure": {"cell": {"a": 3.521, "c": 10.579}, "sites": [["V", "2g", 0, 0, 0.3305], ["Ni", "1c", 0.5, 0.5, 0], ["Ni", "2e", 0, 0.5, 0.5], ["Ni", "2h", 0.5, 0.5, 0.3352], ["Ni", "4i", 0, 0.5, 0.1711], ["Ga", "1a", 0, 0, 0]], "relaxed_in": "r²SCAN", "starting_structure": "a calculated one from the Alexandria database"}, "values": {"mean_charges_e": {"V": 1.16, "Ni": -0.3, "Ga": 0.42}, "charges_of_unlike_sites_e": {"Ni1": -0.18, "Ni2": -0.37, "Ni3": -0.36, "Ni4": -0.27}, "mean_basin_volumes_Å3": {"V": 9.0, "Ni": 11.3, "Ga": 11.2}}, "ground_state": {"method": "r²SCAN", "program": "our DFT code", "energy_above_hull_meV_per_atom": 23, "magnetic_order": "ferromagnetic", "kind_of_order_is_decided_in_this_method": false}, "notes_on_the_results": {"notes": ["The remaining notes are on the crystal's structure and ground state.", "The magnetic order is undecided, since the lowest states are too close to rank with confidence. DFT often gives a metal weak moments that the real one lacks, so this one's may not be real."]}, "run_times": {"this_property": ["Our DFT code, r²SCAN single point with Bader charges (12 atoms, 800 k-points, spin-polarised): 86 s on 16 vCPUs (Intel Xeon)."]}}